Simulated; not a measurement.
{"formula": "RbScS2", "space_group": "R-3m", "property": "Seebeck coefficient against doping and temperature", "of": {"carriers": "holes"}, "method": {"name": "Boltzmann equation at a constant relaxation time, on r²SCAN's bands with spin–orbit coupling", "program": "The DFT code and BoltzTraP2 26.3.1", "known_error": "In our only tests with gaps over 1 eV in r²SCAN, on three oxides and TiCoSb, whose gaps reach 2.2 eV, it fell short of all 14 measured coefficients, typically by a third."}, "notes": ["BoltzTraP2 interpolated the bands from 248 k-points that symmetry leaves distinct, and misses further points near the edges by about 1 meV.", "Each mass is that of one parabolic band with as many holes and the same conductivity or Seebeck coefficient.", "While one sign of carrier conducts, the coefficient depends on how the relaxation time changes with energy, and not on its length. The second set of values has scattering in proportion to the density of states, which in doped crystals missed measurements by more, nearly always falling short, and sometimes had the wrong sign.", "The highest power factor is sought among the dopings of 10¹⁷ to 10²¹ per cm³ that give the coefficient the carriers' own sign, and leave the Fermi level within 0.5 eV of the gap.", "Doping only moves the Fermi level in the static crystal's bands, which is crude at 10²¹ per cm³. Phonon drag and polarons are left out, and whether the crystal can be so doped or so heated isn't calculated.", "The remaining notes are on the crystal's structure and ground state.", "The gap in r²SCAN is typically 20 to 30% too narrow, by our tests."], "caution": "Some of these results are doubtful; see the notes after them.", "values": {"net_doping_per_cm3": [1e+18, 1e+19, 1e+20, 1e+21], "seebeck_coefficient_microvolt_per_K": {"300 K": [528, 335, 172, 41], "600 K": [641, 444, 253, 84], "900 K": [697, 499, 303, 128]}, "seebeck_coefficient_with_scattering_by_density_of_states_microvolt_per_K": {"300 K": [426, 235, 95, 26], "600 K": [558, 362, 184, 42], "900 K": [625, 427, 236, 66]}, "seebeck_coefficient_by_axis_microvolt_per_K": {"a": {"300 K": [530, 337, 174, 41], "600 K": [642, 445, 253, 80], "900 K": [695, 497, 301, 122]}, "c": {"300 K": [488, 293, 118, 57], "600 K": [604, 408, 226, 218], "900 K": [751, 555, 371, 256]}}, "conductivity_over_relaxation_time_1e18_per_ohm_m_s": {"300 K": [0.034, 0.34, 3.2, 28], "600 K": [0.03, 0.3, 2.9, 25], "900 K": [0.027, 0.27, 2.6, 22]}, "conductivity_over_relaxation_time_by_axis_1e18_per_ohm_m_s": {"a": {"300 K": [0.049, 0.48, 4.5, 41], "600 K": [0.044, 0.44, 4.3, 36], "900 K": [0.039, 0.39, 3.8, 32]}, "c": {"300 K": [0.005, 0.048, 0.37, 0.96], "600 K": [0.003, 0.029, 0.26, 1.9], "900 K": [0.0027, 0.027, 0.26, 2.9]}}, "fermi_level_below_the_valence_band_top_eV": {"300 K": [-0.09, -0.02, 0.05, 0.22], "600 K": [-0.24, -0.12, 0.01, 0.21], "900 K": [-0.43, -0.25, -0.06, 0.18]}, "conductivity_mass_in_electron_masses": {"300 K": [0.82, 0.84, 0.89, 1.0], "600 K": [0.93, 0.94, 0.96, 1.1], "900 K": [1.1, 1.1, 1.1, 1.3]}, "seebeck_mass_in_electron_masses": {"300 K": [1.3, 1.3, 1.6, 1.4], "600 K": [1.6, 1.6, 1.6, 1.5], "900 K": [1.6, 1.6, 1.6, 1.6]}, "highest_power_factor_over_relaxation_time_1e10_W_per_m_K2_s": {"300 K": 11, "600 K": 24, "900 K": 38}, "doping_at_that_power_factor_per_cm3": {"300 K": 3e+20, "600 K": 3e+20, "900 K": 6e+20}, "seebeck_coefficient_at_that_power_factor_microvolt_per_K": {"300 K": 118, "600 K": 158, "900 K": 161}, "gap_of_these_bands_eV": 2.1}, "structure": {"cell": {"a": 3.85, "c": 22.754}, "sites": [["Rb", "3a", 0, 0, 0], ["Sc", "3b", 0, 0, 0.5], ["S", "6c", 0, 0, 0.2278]], "relaxed_in": "r²SCAN", "starting_structure": "a measured one from the Crystallography Open Database"}, "ground_state": {"method": "r²SCAN", "program": "dft", "energy_above_hull_meV_per_atom": 0, "magnetic_order": "none"}, "notes_on_the_results": {"notes": ["The bands have a gap of 2.10 eV, against a gap of 2.13 eV without spin–orbit coupling.", "Within 0.3 eV of their top, the valence bands have maxima at Γ (one valley) and at Γ (one valley, 0.06 eV lower).", "The values without an axis are for grains of all orientations side by side. It can conduct under 5% as well along c as it does at best, so the coefficient there is of little use."]}, "run_times": {"this_property": ["r²SCAN+SOC single point with band energies (4 atoms, 100 k-points, bands at 50 k-points): 11 s on 4 vCPUs (AMD EPYC).", "r²SCAN+SOC single point with band energies, 2 runs (4 atoms, 100 k-points): 6 s (bands at 141 k-points) and 6 s (bands at 97 k-points) on 16 vCPUs.", "BoltzTraP2, band interpolation and Boltzmann transport (4 atoms, 6 bands, 248 irreducible k-points): 5 s on 4 vCPUs (AMD EPYC).", "BoltzTraP2, band interpolation and search for valleys (4 atoms, 6 bands, 248 irreducible k-points): 3 s on 4 vCPUs (AMD EPYC).", "Together these used 4.5 vCPU-minutes."]}}